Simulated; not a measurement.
{"formula": "Ga4SnS7", "space_group": "Pc", "property": "relaxed structure and ground state", "method": {"name": "revPBE+D3", "program": "dft", "in_general": "The crystal is relaxed with density functional theory in a plane-wave PAW code, using revPBE+D3, with spin. That is revPBE, a GGA functional, with the D3(BJ) correction for dispersion forces. DFT starts from a learned potential's guess (PET-MAD or PET-OMat) where that lies near the starting structure, and from the starting structure too where the guess goes far. A few collinear magnetic orders are tried wherever a moment survives, and the relaxation keeps the starting symmetry unless such an order lowers it. All this is at 0 K, for perfectly ordered crystals, without zero-point energy, spin–orbit coupling or a Hubbard U."}, "caution": "Some of these results are doubtful; see the notes after them.", "structure": {"cell": {"a": 7.251, "b": 6.287, "c": 12.327, "beta": 106.13}, "sites": [["Ga", "2a", 0, 0.0643, 0], ["Ga", "2a", 0.2534, 0.4214, 0.5108], ["Ga", "2a", 0.3743, 0.2491, 0.2435], ["Ga", "2a", 0.5088, 0.0773, 0.0004], ["Sn", "2a", 0.8454, 0.4126, 0.1972], ["S", "2a", 0.0875, 0.076, 0.1951], ["S", "2a", 0.2165, 0.2448, 0.9246], ["S", "2a", 0.3782, 0.4057, 0.6976], ["S", "2a", 0.4887, 0.268, 0.4398], ["S", "2a", 0.6145, 0.0675, 0.1946], ["S", "2a", 0.7308, 0.268, 0.9452], ["S", "2a", 0.9577, 0.2791, 0.4441]], "relaxed_in": "revPBE+D3", "starting_structure": "a measured one from the Crystallography Open Database", "before_relaxation": {"space_group": "Pc", "cell": {"a": 7.269, "b": 6.361, "c": 12.408, "beta": 106.56}, "sites": [["Ga", "2a", 0, 0.0627, 0], ["Ga", "2a", 0.2514, 0.4225, 0.5097], ["Ga", "2a", 0.3738, 0.2488, 0.2437], ["Ga", "2a", 0.5075, 0.0757, 0.0021], ["Sn", "2a", 0.8498, 0.3801, 0.1976], ["S", "2a", 0.0915, 0.0692, 0.1931], ["S", "2a", 0.2169, 0.2449, 0.9285], ["S", "2a", 0.368, 0.4135, 0.6951], ["S", "2a", 0.4828, 0.2634, 0.4391], ["S", "2a", 0.6094, 0.0647, 0.1948], ["S", "2a", 0.7327, 0.2652, 0.9536], ["S", "2a", 0.9613, 0.2716, 0.4375]]}}, "values": {"volume_Å3_per_atom": 22.49, "density_g_per_cm3": 3.83, "formation_energy_eV_per_atom": -0.701, "band_gap_eV": 2.53, "least_direct_gap_eV": 2.57, "magnetic_order": "none"}, "measured": ["Measured at an unlisted temperature: a = 7.269 Å, b = 6.361 Å, c = 12.408 Å and β = 106.56° (Luo et al., Chemistry of Materials, 2014; COD 4001920). The relaxed volume is 1.8% smaller. In the measured cell, the relaxed fractional coordinates put every atom within 0.21 Å of its measured place. One Sn atom's 4 nearest S in the measured crystal lie at a mean of 2.81 Å, and in the relaxed one the same atoms lie at a mean of 2.91 Å. Either the calculation or the measurement may be at fault, since published coordinates are often much less sure than the cell."], "notes_on_the_results": {"notes": ["Relaxed Ga₄SnS₇: space group Pc, 24 atoms in the primitive cell, 22.49 Å³ per atom, 3.83 g/cm³", "Neighbours: Ga1, Ga2, Ga3 and Ga4 have 4 S at 2.23 to 2.33 Å [GaS₄ tetrahedron, angles 101 to 118°]. Sn has 4 S at 2.73 to 3.12 Å [SnS₄, all to one side, with angles of 76 to 147°; 1 more S at 3.58 Å]. S1, S5 and S7 have 2 Ga at 2.26 to 2.31 Å (102 to 105° apart) and 1 Sn at 2.73 to 3.04 Å. S2 and S4 have 3 Ga at 2.29 to 2.33 Å. S3 has 2 Ga at 2.23 and 2.24 Å (101° apart). S6 has 2 Ga at 2.26 and 2.27 Å (104° apart) and 1 Sn at 3.12 Å. The shortest Ga–Ga distance is 3.45 Å and Ga–Sn 3.61 Å.", "Formation energy: −0.701 eV per atom, from α-Ga (space group Cmce), white Sn (space group I4_1/amd; revPBE+D3 puts this form 96 meV per atom lower than grey Sn) and orthorhombic S₈ (space group Fddd).", "D3's coefficients for Sn aren't steady in this crystal. As its lengths go from 85% to 102%, their change moves D3's energy by 18.4 meV per atom, by the program s-dftd3. In our tests of HSE06+D3, crystals in which it moved by over 8 meV per atom typically came out 2% larger in volume than in r²SCAN+rVV10, and others 3% smaller. So this cell and its energy may be false.", "Magnetism: no moments survive from a start with parallel spins.", "Band gap (revPBE+D3): 2.53 eV, indirect, from the zone-boundary point k = (0.5, 0, 0) to the zone-boundary point k = (0, 0.5, 0). The least direct gap is 2.57 eV, at the zone-boundary point k = (0, 0.5, 0). Here k is in the reciprocal axes of the conventional cell."], "on_the_method": {"caveats": ["D3's coefficients for Sn aren't steady in this crystal. As its lengths go from 85% to 102%, their change moves D3's energy by 18.4 meV per atom, by the program s-dftd3. In our tests of HSE06+D3, crystals in which it moved by over 8 meV per atom typically came out 2% larger in volume than in r²SCAN+rVV10, and others 3% smaller. So this cell and its energy may be false.", "D3's coefficients change steeply with this crystal's size, which may have given it a false cell, energy, modulus or magnetic order."]}}, "run_times": {"this_calculation": ["The learned potential PET-MAD, first guess at the structure, which DFT may not use (24 atoms): 11 s on 4 vCPUs (AMD EPYC).", "revPBE+D3 single point (24 atoms, 24 k-points, spin-polarised): 31 s on 4 vCPUs (AMD EPYC).", "revPBE+D3 single point (24 atoms, 72 k-points): 10 s on 16 vCPUs (AMD EPYC).", "revPBE+D3 relaxation (24 atoms, 24 k-points, 9 steps): 14 s on 16 vCPUs (AMD EPYC).", "revPBE+D3 single point with band energies, 2 runs (24 atoms, 24 k-points): 9 s (bands at 22 k-points) and 12 s (bands at 38 k-points) on 16 vCPUs (AMD EPYC).", "revPBE+D3 single point with band energies (24 atoms, 24 k-points, bands at 10 k-points): 19 s on 4 vCPUs (AMD EPYC).", "s-dftd3, D3 dispersion energies at several volumes (24 atoms): 1 s on 4 vCPUs (AMD EPYC).", "Together these used 16 vCPU-minutes."]}}